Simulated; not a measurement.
{"formula": "ZnAlPSe", "space_group": "R3m", "property": "phonon spectrum", "method": {"name": "harmonic phonons by finite displacements in r²SCAN", "program": "The DFT code for the forces and phonopy 4.13 for the interpolation, with our own scripts for the force constants and sums", "known_error": "In our tests of r²SCAN on insulators without moments, the highest optical frequency at Γ, without any longitudinal shift, was typically 1.3% from the measured one (91 crystals) and the entropy at 298 K 1.2% (62), with nine in ten within about 6 and 4%, but one soft polar mode was 30% too low."}, "notes": ["The force constants are from frozen waves at 8 distinct wavevectors, on a superlattice that is at least 15 Å across.", "The LO–TO splitting is from Born charges and ε∞ found by perturbation theory with r²SCAN.", "The optical frequencies at Γ are without the shift of the longitudinal modes.", "The sums over the modes are given whether or not the crystal survives to each temperature, and leave out anharmonicity and thermal expansion.", "An instability between the calculated wavevectors could be missed, as could a weak one to a uniform strain.", "The Debye temperature is that of a Debye spectrum with the same mean frequency, and can lie far from the usual one, which rests on the sound waves.", "The dispersion's lines are in the reciprocal axes of the conventional cell, and run from Γ up to the wave that doubles the primitive cell. A point with * is interpolated, which is least sure for the lowest branches, and can make a real mode imaginary. At ζ = 0 the longitudinal modes have their shift for that direction.", "Wavevectors q are in the reciprocal axes of the conventional cell.", "The remaining notes are on the crystal's structure and ground state.", "The gap in r²SCAN is typically 20 to 30% too narrow, by our tests."], "values": {"has_imaginary_modes": false, "highest_frequency_cm-1": 473, "optical_frequencies_at_gamma_cm-1": [83, 83, 198, 198, 204, 314, 372, 436, 436], "highest_longitudinal_frequency_at_gamma_cm-1": 473, "frequencies_at_zone_boundary_cm-1": {"q = (0, 0, 3/2)": [50, 50, 81, 81, 137, 160, 197, 197, 317, 417, 434, 434], "q = (0, 1/2, 1)": [62, 76, 97, 135, 200, 204, 210, 296, 314, 379, 407, 417], "q = (1/2, 0, 1/2)": [71, 112, 126, 141, 183, 202, 203, 271, 315, 390, 401, 415]}, "dispersion_cm-1": {"(ζ, 0, 0)": {"ζ = 0": [0, 0, 0, 83, 83, 198, 204, 215, 313, 372, 436, 473], "ζ = 3/8*": [66, 91, 118, 136, 183, 202, 210, 263, 311, 364, 417, 430], "ζ = 3/4": [65, 78, 115, 124, 165, 199, 206, 220, 307, 369, 421, 452], "ζ = 9/8*": [45, 65, 97, 99, 134, 179, 198, 206, 312, 395, 431, 447], "ζ = 3/2": [62, 76, 97, 135, 200, 204, 210, 296, 314, 379, 407, 417]}, "(ζ, ζ, 0)": {"ζ = 0": [0, 0, 0, 83, 83, 198, 204, 215, 313, 372, 436, 473], "ζ = 1/6*": [59, 83, 105, 148, 173, 203, 211, 226, 307, 357, 423, 446], "ζ = 1/4": [78, 100, 118, 181, 186, 201, 212, 267, 307, 359, 400, 429], "ζ = 1/3*": [86, 100, 110, 188, 191, 205, 215, 284, 308, 364, 379, 428], "ζ = 1/2": [62, 76, 97, 135, 200, 204, 210, 296, 314, 379, 407, 417]}, "(0, 0, ζ)": {"ζ = 0": [0, 0, 0, 83, 83, 198, 198, 214, 314, 416, 436, 436], "ζ = 3/8*": [17, 17, 41, 83, 83, 198, 198, 209, 314, 416, 436, 436], "ζ = 3/4*": [33, 33, 81, 83, 83, 196, 197, 197, 316, 416, 435, 435], "ζ = 9/8*": [45, 45, 82, 82, 115, 176, 197, 197, 317, 417, 435, 435], "ζ = 3/2": [50, 50, 81, 81, 137, 160, 197, 197, 317, 417, 434, 434]}}, "density_of_states": {"bin_width_cm-1": 25, "percent_of_modes": [0, 1, 7, 10, 9, 4, 5, 9, 16, 1, 3, 2, 8, 0, 7, 3, 7, 7, 1]}, "mean_frequency_cm-1": 230, "mean_frequency_by_element_cm-1": {"Zn": 149, "Al": 306, "P": 303, "Se": 164}, "debye_temperature_of_the_mean_frequency_K": 442, "widest_gap_cm-1": 40, "branch_groups": [{"branches": 8, "range_cm-1": [0, 296], "kinetic_energy_percent": {"Se": 36, "Zn": 35, "Al": 15, "P": 14}}, {"branches": 1, "range_cm-1": [306, 317], "kinetic_energy_percent": {"P": 43, "Al": 30, "Zn": 18}}, {"branches": 3, "range_cm-1": [357, 473], "kinetic_energy_percent": {"Al": 51, "P": 48}}], "zero_point_energy_meV_per_atom": 42.9, "vibrational_free_energy_meV_per_atom": {"50 K": 42, "100 K": 40, "200 K": 25, "298 K": 0, "600 K": -116, "1000 K": -327}, "vibrational_entropy_J_per_K_mol_atoms": {"50 K": 2.6, "100 K": 8.6, "200 K": 19.7, "298 K": 28.0, "600 K": 44.3, "1000 K": 56.8}, "isochoric_heat_capacity_J_per_K_mol_atoms": {"50 K": 5.4, "100 K": 12.2, "200 K": 19.4, "298 K": 22.1, "600 K": 24.2, "1000 K": 24.7}, "isochoric_specific_heat_at_298_K_J_per_g_K": 0.436, "mean_on_site_force_constant_N_per_m": {"Zn": 107, "Al": 171, "P": 192, "Se": 147}, "rms_displacement_along_one_axis_at_298_K_Å": {"Zn": 0.106, "Al": 0.088, "P": 0.084, "Se": 0.09}, "rms_displacement_along_one_axis_at_0_K_Å": {"Zn": 0.048, "Al": 0.051, "P": 0.048, "Se": 0.041}, "rms_displacement_by_axis_at_298_K_Å": {"Zn": {"c": 0.098, "perpendicular to c": 0.11}, "Al": {"c": 0.091, "perpendicular to c": 0.087}, "P": {"c": 0.089, "perpendicular to c": 0.082}, "Se": {"c": 0.084, "perpendicular to c": 0.092}}}, "structure": {"cell": {"a": 3.924, "c": 19.337}, "sites": [["Zn", "3a", 0, 0, 0], ["Al", "3a", 0, 0, 0.4908], ["P", "3a", 0, 0, 0.1207], ["Se", "3a", 0, 0, 0.617]], "relaxed_in": "r²SCAN", "starting_structure": "a calculated one, made by putting other elements into a structure from the Materials Project or the Crystallography Open Database and relaxing it with the learned potential PET-OMat"}, "ground_state": {"method": "r²SCAN", "program": "dft", "energy_above_hull_meV_per_atom": 9, "magnetic_order": "none"}, "notes_on_the_results": {"notes": ["The zone's boundary is listed only where a wave doubles the cell. The softest mode there has 51% of its kinetic energy on Zn and 49% on Se, and moves the atoms mostly perpendicular to c. Zn moves furthest."]}, "run_times": {"this_property": ["r²SCAN single point, 29 runs: from 6 s (4 atoms, 256 k-points) to 58 s (8 atoms, 128 k-points) on 4 vCPUs (AMD EPYC), summing to 9.8 min.", "r²SCAN single point, 29 runs (16 atoms, 64 k-points): 11 to 17 s each on 16 vCPUs (AMD EPYC), summing to 6.5 min.", "r²SCAN DFPT permittivity and Born charges with their ground state (4 atoms, 196 k-points, further k-points of its own for the field's response): 23 s on 4 vCPUs (AMD EPYC).", "phonopy, phonon spectrum and thermal properties from given force constants (4 atoms): 2 s on 4 vCPUs (AMD EPYC).", "phonopy, phonon density of states from given force constants (4 atoms): 2 s on 4 vCPUs (AMD EPYC).", "phonopy, phonon dispersion from given force constants (4 atoms): 2 s on 4 vCPUs (AMD EPYC).", "Together these used 2.4 vCPU-hours."]}}